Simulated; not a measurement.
{"formula": "C16H12N2", "space_group": "P2_1/c", "property": "orbital make-up of the electronic states", "method": {"name": "r²SCAN+rVV10, with Löwdin's projections of the states", "program": "our DFT code", "known_error": "In our tests on 61 crystals, our DFT code and VASP agreed within 0.05 eV on a centre and 1 point on a share nine times in ten, but another choice of orbitals often changes a share by 10 to 60% of itself, and typically moves a centre by 0.1 eV, or by 0.3 for an early metal's d and 0.7 for a metal's p."}, "notes": ["Our DFT code projects the states on free atoms' orbitals, made orthogonal by Löwdin's method, and our own script averages over energy, so counts and shares are approximate.", "A shell's centre is the mean energy of the middle 80% of its filled states, over all its element's atoms, and its marks are the means around their 10% and 90% points. Its count includes its share of the bonds, so a formally empty shell has one too.", "What a shell has below the lowest energy that is counted, as in the 2s bands of N, O and F, is left out, so its count can be short.", "Energies are from the valence-band top, and states are counted down to −12 eV. A shell may have gaps between its marks, so its centre is a mean and needn't be a level. Weight in a distant band can pull a mark far out, and the centre too.", "The shares of the highest filled and the lowest empty state are means over any states that are degenerate with them. Those within 0.3 eV can differ, since a flatter band nearby can outweigh that state.", "The rest of the states lies in shells that aren't named, such as most elements' outer s, or in no orbital, as between the atoms.", "The remaining notes are on the crystal's structure and ground state.", "In a crystal of molecules, the gap in r²SCAN+rVV10 was typically 35 to 45% narrower than by G₀W₀ in our tests."], "structure": {"cell": {"a": 7.67, "b": 5.757, "c": 14.761, "beta": 117.59}, "sites": [["C", "4e", 0.0623, 0.0603, 0.4781], ["C", "4e", 0.1255, 0.0373, 0.2365], ["C", "4e", 0.2774, 0.0373, 0.5498], ["C", "4e", 0.3255, 0.0115, 0.3105], ["C", "4e", 0.3786, 0.2166, 0.6176], ["C", "4e", 0.3786, 0.6666, 0.0523], ["C", "4e", 0.4242, 0.1921, 0.3789], ["C", "4e", 0.4246, 0.6941, 0.8125], ["H", "4e", 0.0216, 0.2438, 0.4648], ["H", "4e", 0.0282, 0.5186, 0.9043], ["H", "4e", 0.3016, 0.1238, 0.1151], ["H", "4e", 0.3016, 0.6963, 0.4979], ["H", "4e", 0.3443, 0.1516, 0.8775], ["H", "4e", 0.347, 0.6666, 0.2597], ["N", "4e", 0.0357, 0.5564, 0.3266]], "relaxed_in": "r²SCAN+rVV10", "starting_structure": "a measured one from the Crystallography Open Database"}, "values": {"filled_shells": {"C 2p": {"electrons_per_atom": 2.8, "centre_eV": -4.23, "lower_mark_eV": -9.1, "upper_mark_eV": -0.7}, "H 1s": {"electrons_per_atom": 0.7, "centre_eV": -5.0, "lower_mark_eV": -9.4, "upper_mark_eV": -2.2}, "N 2p": {"electrons_per_atom": 3.5, "centre_eV": -2.8, "lower_mark_eV": -4.1, "upper_mark_eV": -1.3}}, "shares_within_0.3_eV_of_the_valence_band_top_percent": {"C 2p": 84, "N 2p": 14, "H 1s": 2, "the rest": 1}, "shares_within_0.3_eV_of_the_conduction_band_bottom_percent": {"C 2p": 79, "N 2p": 16, "H 1s": 1, "the rest": 4}, "shares_of_the_highest_filled_state_percent": {"C 2p": 84, "N 2p": 13, "H 1s": 2, "the rest": 1}, "shares_of_the_lowest_empty_state_percent": {"C 2p": 79, "N 2p": 16, "H 1s": 2, "the rest": 4}}, "ground_state": {"method": "r²SCAN+rVV10", "program": "our DFT code", "energy_above_hull_meV_per_atom": 208, "magnetic_order": "none"}, "notes_on_the_results": {"notes": ["The remaining notes are on the crystal's structure and ground state.", "Its volume ends 6% smaller than in the measured structure from which it began. The calculation leaves out thermal and zero-point expansion."]}, "run_times": {"this_property": ["Our DFT code, r²SCAN+rVV10 single point with density of states (60 atoms, 60 k-points, 400-point k-mesh for the density of states): 2.5 min on 16 vCPUs (Intel Xeon)."]}}